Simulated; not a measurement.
{"formula": "BaTeS2O8", "space_group": "C2/m", "property": "phonon spectrum", "method": {"name": "harmonic phonons by finite displacements in r²SCAN", "program": "Our DFT code for the forces and phonopy 4.13 for the interpolation, with our own scripts for the force constants and sums", "known_error": "In our tests of r²SCAN, 11 of 136 crystals with a measured structure had an imaginary mode, and in 7 crystals whose lowest mode was at 20i to 73i cm⁻¹, VASP's lay within 9 cm⁻¹ of it."}, "notes": ["The force constants are from frozen waves at 6 distinct wavevectors, on a superlattice that is at least 10 Å across.", "The LO–TO splitting is from Born charges and ε∞ found by perturbation theory in our DFT code with r²SCAN.", "The optical frequencies at Γ are without the shift of the longitudinal modes.", "The zone's boundary is listed only where a wave doubles the cell.", "A negative frequency is an imaginary one.", "Wavevectors q are in the reciprocal axes of the conventional cell.", "The values leave out spin–orbit coupling.", "The remaining notes are on the crystal's structure and ground state.", "The gap in r²SCAN is typically 20 to 30% too narrow, by our tests."], "caution": "Some of these results are doubtful; see the notes after them.", "values": {"has_imaginary_modes": true, "most_imaginary_frequency_cm-1": -43, "most_imaginary_at": "Γ", "highest_frequency_cm-1": 1288, "optical_frequencies_at_gamma_cm-1": [-43, 36, 37, 52, 101, 116, 137, 154, 156, 172, 176, 180, 202, 231, 238, 421, 430, 431, 470, 568, 581, 589, 590, 630, 644, 875, 912, 939, 955, 1107, 1139, 1228, 1233], "highest_longitudinal_frequency_at_gamma_cm-1": 1288, "frequencies_at_zone_boundary_cm-1": {"q = (1, 0, 0)": [-41, 14, 33, 41, 62, 68, 77, 87, 98, 114, 146, 162, 175, 180, 198, 227, 236, 239, 426, 429, 444, 455, 568, 584, 588, 596, 627, 647, 884, 926, 930, 959, 1116, 1145, 1224, 1281], "q = (1, 0, 1/2)": [-38, -31, 35, 40, 63, 63, 86, 88, 107, 126, 147, 157, 162, 188, 195, 216, 230, 234, 426, 433, 433, 468, 571, 583, 586, 594, 635, 637, 876, 935, 937, 956, 1149, 1156, 1231, 1233], "q = (0, 0, 1/2)": [-33, 20, 31, 41, 55, 65, 88, 98, 124, 139, 142, 162, 165, 185, 189, 218, 234, 237, 424, 428, 444, 456, 569, 581, 587, 592, 641, 650, 883, 912, 930, 956, 1111, 1136, 1235, 1273], "q = (1/2, 1/2, 1/2)": [23, 42, 46, 59, 72, 81, 85, 95, 99, 132, 137, 146, 164, 165, 198, 205, 210, 262, 421, 430, 450, 483, 566, 582, 594, 594, 632, 636, 891, 921, 938, 1034, 1108, 1127, 1235, 1238], "q = (1/2, 1/2, 0)": [38, 50, 56, 68, 68, 84, 87, 94, 100, 130, 139, 142, 166, 172, 182, 208, 213, 256, 423, 427, 451, 482, 567, 580, 596, 598, 634, 634, 892, 920, 939, 1039, 1106, 1127, 1235, 1235]}, "dispersion_cm-1": {"(ζ, 0, 0)": {"ζ = 0": [-43, 0, 0, 0, 36, 37, 66, 101, 116, 137, 154, 168, 172, 180, 180, 231, 238, 257, 421, 431, 432, 470, 578, 581, 589, 590, 632, 644, 875, 937, 939, 955, 1133, 1139, 1233, 1275], "ζ = 1/2*": [-62, -24, 28, 33, 45, 55, 64, 98, 118, 132, 148, 161, 171, 182, 190, 230, 244, 247, 422, 432, 434, 465, 573, 578, 585, 601, 628, 647, 880, 932, 934, 956, 1125, 1142, 1228, 1277], "ζ = 1": [-41, 14, 33, 41, 62, 68, 77, 87, 98, 114, 146, 162, 175, 180, 198, 227, 236, 239, 426, 429, 444, 455, 568, 584, 588, 596, 627, 647, 884, 926, 930, 959, 1116, 1145, 1224, 1281]}, "(0, ζ, 0)": {"ζ = 0": [0, 0, 0, 23, 37, 52, 75, 101, 116, 154, 156, 164, 172, 176, 202, 231, 238, 278, 421, 430, 451, 470, 568, 581, 589, 594, 630, 644, 912, 939, 955, 1042, 1107, 1139, 1228, 1233], "ζ = 1/2*": [-44, 39, 51, 58, 76, 80, 81, 96, 104, 124, 133, 147, 166, 167, 198, 201, 212, 272, 424, 425, 446, 483, 565, 581, 591, 603, 630, 638, 891, 919, 938, 1048, 1112, 1118, 1228, 1242], "ζ = 1": [-41, 14, 33, 41, 62, 68, 77, 87, 98, 114, 146, 162, 175, 180, 198, 227, 236, 239, 426, 429, 444, 455, 568, 584, 588, 596, 627, 647, 884, 926, 930, 959, 1116, 1145, 1224, 1281]}, "(0, 0, ζ)": {"ζ = 0": [-43, 0, 0, 0, 36, 37, 52, 109, 116, 137, 154, 172, 175, 180, 186, 231, 238, 238, 421, 430, 431, 470, 569, 581, 589, 590, 644, 645, 875, 913, 939, 955, 1108, 1139, 1233, 1281], "ζ = 1/4*": [-36, -12, 23, 35, 53, 56, 62, 106, 116, 138, 149, 166, 171, 182, 188, 222, 238, 239, 423, 430, 436, 465, 569, 581, 588, 591, 641, 649, 879, 912, 935, 956, 1109, 1138, 1233, 1277], "ζ = 1/2": [-33, 20, 31, 41, 55, 65, 88, 98, 124, 139, 142, 162, 165, 185, 189, 218, 234, 237, 424, 428, 444, 456, 569, 581, 587, 592, 641, 650, 883, 912, 930, 956, 1111, 1136, 1235, 1273]}}, "density_of_states": {"bin_width_cm-1": 100, "percent_of_modes": [20, 20, 8, 0, 11, 11, 6, 0, 3, 7, 1, 6, 6], "percent_imaginary": 2.0}, "mean_frequency_cm-1": null, "zero_point_energy_meV_per_atom": null, "vibrational_entropy_J_per_K_mol_atoms": null, "isochoric_heat_capacity_J_per_K_mol_atoms": null}, "structure": {"cell": {"a": 11.231, "b": 5.358, "c": 6.777, "beta": 119.8}, "sites": [["Ba", "2a", 0, 0, 0], ["Te", "2d", 0, 0.5, 0.5], ["S", "4i", 0.2058, 0, 0.6961], ["O", "4i", 0.1646, 0, 0.456], ["O", "4i", 0.3532, 0, 0.8507], ["O", "8j", 0.1434, 0.2216, 0.752]], "relaxed_in": "r²SCAN", "starting_structure": "a calculated one from the Alexandria database"}, "ground_state": {"method": "r²SCAN", "program": "our DFT code", "energy_above_hull_meV_per_atom": 90, "magnetic_order": "none"}, "notes_on_the_results": {"notes": ["There are imaginary modes at 4 of the 6 wavevectors that were calculated. The lowest calculated mode is 43i cm⁻¹ at Γ. It has 94% of its kinetic energy on O. O moves furthest. So the crystal would distort at 0 K, unless zero-point motion prevents it. Heat can make such a structure stable, which harmonic phonons can't show. The interpolation between the waves goes down to 70i cm⁻¹, which may be its own error.", "The sums over the modes don't count as values, since they need every mode to be real. With every imaginary mode, which is 2.0% of all, taken as a real one of the same size, the sums over the zone give a mean frequency of 447 cm⁻¹, a zero-point energy of 83.1 meV per atom, and at 298 K an entropy of 24.1 and a heat capacity of 17.0 J/(K·mol of atoms). The lowest gap in the spectrum runs from 278 to 417 cm⁻¹.", "The dispersion's lines are in the reciprocal axes of the conventional cell, and run from Γ up to the wave that doubles the primitive cell. A point with * is interpolated, which is least sure for the lowest branches, and can make a real mode imaginary. At ζ = 0 the longitudinal modes have their shift for that direction. A mode with * that lies below the lowest calculated one may be the interpolation's own error. Here the interpolation may well make the lowest modes too soft."]}, "run_times": {"this_property": ["Our DFT code, r²SCAN single point, 27 runs (12 atoms, 128 k-points): 20 to 50 s each on 4 vCPUs, summing to 13 min.", "Our DFT code, r²SCAN single point, 74 runs (24 atoms, 64 k-points): 7 to 38 s each on 16 vCPUs, summing to 16 min.", "Our DFT code, r²SCAN DFPT permittivity and Born charges with their ground state (12 atoms, 100 k-points, further k-points of its own for the field's response): 10 s on 16 vCPUs (AMD EPYC).", "phonopy, phonon spectrum and thermal properties from given force constants (12 atoms): 15 s on 4 vCPUs (Intel Xeon).", "phonopy, phonon density of states from given force constants (12 atoms): 7 s on 4 vCPUs (Intel Xeon).", "phonopy, phonon dispersion from given force constants (12 atoms): 1 s on 4 vCPUs (Intel Xeon).", "Together these used 5.2 vCPU-hours."]}}